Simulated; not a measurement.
{"material": "amorphous La₆₉Hf₂₆Zr₅ oxide", "nominal_atomic_percent": {"Hf": 9.79, "La": 25.99, "O": 62.34, "Zr": 1.88}, "how_its_cells_were_made": "The learned potential PET-MAD-S 1.6 cooled 6 melts of about 100 atoms (starting temperature 4400 to 4500 K) at 96 to 99 K/ps, with its pressure corrected to DFT's, to 45% of their starting temperature, and then to 300 K in a few ps. VASP, in r²SCAN+rVV10 without spin, then relaxed each glass's atoms and volume at 0 K. Springs kept the hot anions from pairing. So fast a quench leaves more disorder than a real glass has, and the composition may really crystallise or unmix.", "cell": "Number 1 of 6. One cell's values scatter about the glass's.", "atoms_in_the_cell": {"Hf": 10, "La": 26, "O": 63, "Zr": 2}, "structure": {"method": "A learned potential's quench, last relaxed in r²SCAN+rVV10 by our DFT code.", "cubic_cell_side_angstrom": 11.702, "positions_angstrom": {"Hf": [[3.1, 3.91, 8.34], [5.72, 5.19, 1.06], [9.29, 1.26, 8.66], [5.24, 8.14, 1.21], [3.02, 10.58, 6.21], [2.67, 4.46, 1.79], [0.14, 6.46, 1.29], [8.48, 9.38, 4.72], [9.48, 9.75, 8.29], [5.19, 4.1, 4.62]], "La": [[11.14, 3.16, 3.26], [1.09, 1.03, 8.36], [6.32, 10.1, 7.11], [8.78, 8.18, 1.04], [0.12, 3.22, 11.24], [0.05, 9.97, 10.75], [7.14, 3.89, 9.33], [8.33, 1.84, 5.25], [3.03, 1.35, 4.01], [3.18, 7.66, 4.02], [1.82, 4.55, 5.27], [8.19, 2.75, 1.22], [5.02, 1.55, 7.03], [5.98, 11.18, 3.23], [8.07, 5.7, 3.8], [3.79, 10.14, 9.92], [2.29, 10.17, 1.95], [7.33, 11.37, 11.02], [3.56, 1.71, 11.47], [1.22, 7.82, 7.74], [3.05, 6.74, 10.69], [11.45, 11.48, 5.32], [9.93, 11.39, 2.01], [5.29, 6.78, 6.83], [11.25, 7.45, 4.3], [10.77, 4.15, 7.46]], "O": [[3.2, 5.88, 8.44], [5.17, 8.5, 8.81], [4.31, 11.06, 7.83], [1.94, 8.55, 9.76], [3.98, 3.63, 6.43], [0.96, 2.05, 4.49], [1.04, 5.16, 2.87], [6.18, 4.31, 2.82], [6.39, 6.0, 8.71], [2.0, 10.68, 4.36], [10.64, 11.31, 9.05], [1.78, 2.77, 1.28], [11.05, 4.77, 5.23], [8.04, 11.31, 8.56], [8.49, 7.13, 10.74], [3.42, 3.68, 3.54], [10.95, 2.39, 9.23], [7.81, 8.71, 8.52], [7.85, 9.65, 2.81], [4.66, 9.19, 2.8], [7.88, 2.37, 7.6], [10.15, 6.51, 2.4], [6.72, 8.55, 5.59], [9.07, 7.46, 4.85], [3.76, 0.32, 2.03], [7.56, 11.25, 5.17], [9.26, 5.03, 9.0], [8.31, 1.83, 10.4], [3.6, 8.64, 6.23], [4.65, 11.36, 5.16], [5.81, 2.18, 4.86], [9.39, 10.22, 11.66], [10.74, 8.37, 8.98], [4.21, 3.95, 0.52], [4.01, 6.35, 1.87], [1.41, 6.92, 5.54], [6.81, 6.86, 1.88], [7.5, 0.6, 1.56], [10.07, 1.02, 3.93], [0.33, 10.89, 1.16], [1.99, 11.69, 10.31], [1.64, 5.45, 0.26], [0.14, 5.89, 8.75], [7.07, 4.3, 11.65], [2.69, 0.97, 6.56], [5.34, 6.67, 11.28], [10.71, 5.19, 11.64], [10.3, 1.39, 6.79], [2.17, 2.88, 9.85], [1.38, 3.52, 7.34], [1.15, 7.89, 2.44], [3.55, 8.8, 0.29], [5.11, 0.17, 10.79], [6.64, 5.09, 5.55], [4.07, 5.86, 4.97], [10.42, 9.78, 3.84], [6.52, 9.07, 11.63], [4.81, 2.95, 8.94], [8.8, 3.48, 3.48], [1.22, 10.32, 7.16], [9.73, 9.86, 6.39], [10.41, 2.15, 1.17], [11.17, 7.79, 11.67]], "Zr": [[6.69, 7.6, 9.85], [10.31, 6.43, 10.02]]}}, "density": {"method": "The volume that VASP's r²SCAN+rVV10 gave after the learned potential's quench.", "known_error": "It was 4% from the measured density (root mean square) in 45 oxide glasses and dense films.", "g_per_cm3": 6.83}, "thermal_conductivity": {"method": "Calculated by the harmonic theory of Allen and Feldman, in r²SCAN+rVV10 without spin, by our plane-wave PAW DFT code. That relaxed the cell's atoms again at its volume, to 0.003 eV/Å, and found its force constants by perturbation theory, at 500 eV and Γ. They were interpolated to 4×4×4 wavevectors, with the long-ranged forces of the Born charges. A mode's diffusivity sums its couplings to the others by the heat flux, and we gave that sum's delta function a Gaussian's standard deviation of 0.87 meV, which is four spacings of the lower half of the modes. The modes have Bose–Einstein statistics, and the structure is frozen at every temperature. Anharmonicity, the long free paths of sound waves, any electrons' heat and a film's interfaces are left out.", "known_error": "It usually reads low, and it failed its check on films. For about 55 bulk oxide glasses at room temperature, it gave a median 0.8 of the measured value, and 0.65 to 1.1 for eight in ten. About a quarter of those were measured as diffusivities, which we multiplied by our own heat capacities. For 19 oxide and nitride films the median was 0.8 too, but that range was 0.5 to 1.6, and it predicted the changes between one laboratory's films no better than assuming none. In–Zn and In–Ga–Zn oxides read 0.45 to 0.75, and no oxide of Hf or Zr could be checked. Other temperatures are nearly unchecked, and the cold values can be much lower still, as Si₃N₄'s was at 100 K.", "at_300_k_w_per_m_k": 0.704, "along_x_y_and_z_at_300_k_w_per_m_k": [0.752, 0.688, 0.673], "by_temperature_w_per_m_k": {"100 K": 0.405, "150 K": 0.53, "200 K": 0.613, "250 K": 0.668, "300 K": 0.704, "400 K": 0.747, "500 K": 0.77, "600 K": 0.783}}, "dielectric_response": {"method": "Perturbation theory in r²SCAN+rVV10 by our DFT code, on a shifted 2×2×2 mesh, with the ions' part from the harmonic modes at Γ. One soft mode can dominate that part in a cell.", "known_error": "These weren't themselves checked against measurements. In 356 oxide cells both constants were a median 2% above those of a method in VASP, whose static constant erred by about 25% against measured oxides. That one was 1.6 to 1.8 times too high for five of nine films with much La or Zr, and only 0.4 to 0.6 of the four highest measured constants, those of Nb₂O₅, SrTa₂O₆, LaLuO₃ and a bismuth borate.", "electronic_dielectric_constant": 4.2, "static_dielectric_constant": 25.6, "mean_born_charges_e": {"Hf": 4.7, "La": 4.12, "O": -2.61, "Zr": 5.05}}, "run_times": ["r²SCAN+rVV10 relaxation, perturbation theory with a field and Allen–Feldman sums in our DFT code (101 atoms): 853 s on 16 vCPUs (AMD EPYC)."]}